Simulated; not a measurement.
{"formula": "La4CSe2S", "space_group": "P2/m", "property": "Bader charges", "method": {"name": "r²SCAN+rVV10, with Bader's analysis of the density", "program": "our DFT code", "known_error": "In our tests on over 100 crystals, our DFT code's and VASP's mean charges of an element differed by 0.01 e in the median, and by about 0.3 e at most, in perchlorates, where our DFT code's match a calculation with all the electrons."}, "notes": ["A Bader charge is not an oxidation state: in a salt it's usually smaller, and in an alloy it also counts how the atoms share the space.", "Our own script averages the atoms' charges, and gives any maximum of the density on a bond between two like atoms of a non-metal or metalloid to those atoms.", "Electrons between the atoms, as in an electride, count as an atom's unless the density has a maximum there."], "structure": {"cell": {"a": 7.192, "b": 4.112, "c": 7.34, "beta": 108.7}, "sites": [["La", "2m", 0.2385, 0, 0.7765], ["La", "2n", 0.2208, 0.5, 0.2148], ["C", "1a", 0, 0, 0], ["Se", "1f", 0, 0.5, 0.5], ["Se", "1g", 0.5, 0, 0.5], ["S", "1e", 0.5, 0.5, 0]], "relaxed_in": "r²SCAN+rVV10", "starting_structure": "a calculated one from the Alexandria database"}, "values": {"mean_charges_e": {"La": 1.61, "C": -2.11, "Se": -1.4, "S": -1.52}, "mean_basin_volumes_Å3": {"La": 22.6, "C": 22.6, "Se": 32.6, "S": 27.5}}, "ground_state": {"method": "r²SCAN+rVV10", "program": "our DFT code", "energy_above_hull_meV_per_atom": 8, "magnetic_order": "none"}, "run_times": {"this_property": ["Our DFT code, r²SCAN+rVV10 single point with Bader charges (8 atoms, 420 k-points): 16 s on 16 vCPUs (AMD EPYC)."]}}